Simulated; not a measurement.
{"formula": "WSi2", "space_group": "I4/mmm", "property": "the elastic constants, and the bulk, shear and Young's moduli", "method": {"name": "small strains, starting from the crystal as relaxed in LAK", "program": "VASP 6.6.1", "run_in": "LAK", "as_run": ["VASP strained the relaxed crystal, in LAK."], "in_general": "The cell is strained slightly along each independent direction, its atoms are relaxed, and the elastic constants are read from the stresses, in the ground state's own method and magnetic order. The moduli are Hill's means for a dense polycrystal at 0 K. They say how a perfect crystal gives at first, and nothing of when it yields or breaks. Our DFT code, VASP or ABINIT gives the forces and stresses, and our own scripts fit the constants to them. Outside our DFT code they also relax the atoms, and they correct VASP's stress for its cutoff."}, "notes": ["VASP strained the relaxed crystal, in LAK."], "values": {"bulk_modulus_in_GPa": 232, "shear_modulus_in_GPa": 206, "Young's_modulus_in_GPa": 476}, "structure": {"cell": {"a": 3.224, "c": 7.824}, "sites": [["W", "2a", 0, 0, 0], ["Si", "4e", 0, 0, 0.3347]], "relaxed_in": "LAK", "starting_structure": "a measured one from the Crystallography Open Database"}, "notes_on_the_results": {"notes": ["Elastic constants in GPa (atoms relaxed under strains of about 2%, x along a and y in the plane of a and b): C₁₁ = 450, C₁₂ = 117, C₁₃ = 94.7, C₃₃ = 586, C₄₄ = 215, C₆₆ = 211.", "A polycrystal, by Hill's mean: bulk modulus 232 GPa, shear modulus 206 GPa, Young's modulus 476 GPa, Poisson's ratio 0.16."]}, "run_times": {"this_calculation": ["The learned potential PET-OMat, finite-difference Hessian to precondition DFT's relaxation, 4 runs (3 atoms): 11 s each on 4 vCPUs (AMD EPYC), summing to 44 s.", "VASP, LAK relaxation in a fixed cell for the elastic constants, 2 runs (3 atoms, 23×23×23 k-mesh, 3 steps): 7.4 to 9.8 min each on 32 vCPUs.", "VASP, LAK relaxation in a fixed cell for the elastic constants, 2 runs (3 atoms, 23×23×23 k-mesh, 3 steps): 5.7 to 5.8 min each on 16 vCPUs.", "Together these used 12 vCPU-hours."]}}